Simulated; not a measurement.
{"material": "amorphous HfMgO₃ on 4H-SiC", "family": "amorphous insulators on GaN and silicon carbide", "design": {"channel": "4H-SiC", "host": "Hf", "guest": "Mg", "share": 0.5, "nitrogen": 0}, "what": "one periodic stack of amorphous HfMgO₃ and 4H-SiC(0001), with two interfaces", "formula": "Hf21Mg21C120H24O75Si120", "method": "Quenched from the melt with the learned potential PET-MAD, and partly relaxed in r²SCAN with the channel's inner planes held. The barriers use this stack's line-up, HSE06 edges for the channel, and dielectric-dependent PBE0 edges for the vibrating glass. The channel is two mirrored halves, whose backs are capped with hydrogen and face each other across a gap.", "check_against_measurements": {"summary": "Barriers for holes were compared with 18 photoemission values from three groups, mostly of simple oxides on GaN. A change of insulator within one group's values was 0.63 eV off, against 1.03 eV for predicting no change, but among the metal oxides alone it was hardly better than predicting no change. Barriers for electrons failed the same check (1.6 eV off, no better than no change), and oxynitrides, the interface's own dipole and the other properties are unchecked.", "properties": {"barrier for holes": {"bar": "missed, with an error in a change of 0.63 eV, where 0.5 was allowed and predicting no change gives 1.03", "least_change_taken_as_resolved": "0.65 eV"}}, "failed": {"barrier for electrons": "an error in a change of 1.63 eV, against a bar of 0.50 and 1.60 for predicting no change"}}, "known_limit": "Against 12 measured cases on GaN and SiC, ten of this method's conduction edges were within about 0.8 eV, as often high as low. MgO's was about 3 eV too low, and that of an oxide of Al and Ti 1.5 eV too high. So a change in the barrier for electrons between insulators was no better than predicting none.", "caveats": ["By our own rule, a cell is partly crystallised if its cations' strongest Bragg peak is over half a perfect crystal's. Glassy ones have 0.15 to 0.4 of it, and some lie between.", "The hybrid's gaps of these glasses can miss those of real films by about 2 eV either way. Silica's is 9.9 eV against a measured 8.9 (Afanas'ev and Stesmans, 2000), and MgO's barriers on GaN are 2.3 eV for holes and 0.1 for electrons, against a measured 1.2 and 2.8 (Supardan and colleagues, 2019)."], "against_photoemission": "This very pair wasn't compared. In the check's Al₂Hf₂O₇ on 4H-SiC, the insulator's conduction edge over the channel's valence edge is 0.24 eV below one group's measured value, and the barrier for holes is 1.01 eV above one group's measured value. In the check's HfO₂ on 4H-SiC, the insulator's conduction edge over the channel's valence edge is 0.23 eV above one group's measured value, and the barrier for holes is 0.57 eV above one group's measured value. This design may miss by another amount.", "quench_ps": 13.8, "partly_crystallised": false, "strongest_bragg_peak_of_the_cations": 0.328, "barriers_ev": {"electrons": 1.264, "holes": 1.766}, "r2scan_gap_at_one_k_point_ev": 2.932, "largest_force_left_ev_angstrom": 0.152, "structure_from_learned_potential": {"lattice_angstrom": [[9.228, 5.328, 0.0], [-9.228, 5.328, 0.0], [0.0, 0.0, 44.681]], "sites_fractional": [["Si", 0.0018, 0.5017, 0.6138], ["Si", 0.1663, 0.8326, 0.6144], ["Si", 0.9996, 0.9999, 0.6126], ["Si", 0.1691, 0.3341, 0.6129], ["Si", 0.3335, 0.665, 0.6137], ["Si", 0.3335, 0.1661, 0.6138], ["Si", 0.5028, 0.5009, 0.6139], ["Si", 0.6672, 0.8352, 0.6138], ["Si", 0.5013, 0.0004, 0.6135], ["Si", 0.6673, 0.3361, 0.6137], ["Si", 0.8362, 0.6705, 0.6143], ["Si", 0.8309, 0.1673, 0.613], ["C", 0.1676, 0.6668, 0.5998], ["C", 0.3339, 0.9992, 0.6], ["C", 0.1671, 0.1666, 0.5994], ["C", 0.3354, 0.5001, 0.5993], ["C", 0.5004, 0.8332, 0.5999], ["C", 0.5003, 0.3337, 0.5996], ["C", 0.6688, 0.6691, 0.6001], ["C", 0.8322, 0.001, 0.5993], ["C", 0.666, 0.1682, 0.5994], ["C", 0.8352, 0.5028, 0.6], ["C", 0.0012, 0.8341, 0.5994], ["C", 0.0003, 0.3338, 0.5999], ["Si", 0.1667, 0.6666, 0.5572], ["Si", 0.3333, 0.9998, 0.5573], ["Si", 0.1669, 0.1667, 0.557], ["Si", 0.3337, 0.4999, 0.557], ["Si", 0.4999, 0.8331, 0.5572], ["Si", 0.4999, 0.3333, 0.5572], ["Si", 0.6671, 0.6672, 0.5573], ["Si", 0.8328, 1.0, 0.5569], ["Si", 0.6663, 0.167, 0.557], ["Si", 0.8338, 0.5008, 0.5573], ["Si", 0.0002, 0.8332, 0.5571], ["Si", 1.0, 0.3335, 0.5571], ["C", 0.1667, 0.5, 0.543], ["C", 0.3333, 0.8333, 0.543], ["C", 0.1667, 1.0, 0.543], ["C", 0.3333, 0.3333, 0.543], ["C", 0.5, 0.6667, 0.543], ["C", 0.5, 0.1667, 0.543], ["C", 0.6667, 0.5, 0.543], ["C", 0.8333, 0.8333, 0.543], ["C", 0.6667, 1.0, 0.543], ["C", 0.8333, 0.3333, 0.543], ["C", 0.0, 0.6667, 0.543], ["C", 0.0, 0.1667, 0.543], ["Si", 0.1667, 0.5, 0.5006], ["Si", 0.3333, 0.8333, 0.5006], ["Si", 0.1667, 1.0, 0.5006], ["Si", 0.3333, 0.3333, 0.5006], ["Si", 0.5, 0.6667, 0.5006], ["Si", 0.5, 0.1667, 0.5006], ["Si", 0.6667, 0.5, 0.5006], ["Si", 0.8333, 0.8333, 0.5006], ["Si", 0.6667, 1.0, 0.5006], ["Si", 0.8333, 0.3333, 0.5006], ["Si", 0.0, 0.6667, 0.5006], ["Si", 0.0, 0.1667, 0.5006], ["C", 0.1667, 0.6667, 0.4865], ["C", 0.3333, 0.0, 0.4865], ["C", 0.1667, 0.1667, 0.4865], ["C", 0.3333, 0.5, 0.4865], ["C", 0.5, 0.8333, 0.4865], ["C", 0.5, 0.3333, 0.4865], ["C", 0.6667, 0.6667, 0.4865], ["C", 0.8333, 0.0, 0.4865], ["C", 0.6667, 0.1667, 0.4865], ["C", 0.8333, 0.5, 0.4865], ["C", 0.0, 0.8333, 0.4865], ["C", 0.0, 0.3333, 0.4865], ["Si", 0.1667, 0.6667, 0.4443], ["Si", 0.3333, 0.0, 0.4443], ["Si", 0.1667, 0.1667, 0.4443], ["Si", 0.3333, 0.5, 0.4443], ["Si", 0.5, 0.8333, 0.4443], ["Si", 0.5, 0.3333, 0.4443], ["Si", 0.6667, 0.6667, 0.4443], ["Si", 0.8333, 0.0, 0.4443], ["Si", 0.6667, 0.1667, 0.4443], ["Si", 0.8333, 0.5, 0.4443], ["Si", 0.0, 0.8333, 0.4443], ["Si", 0.0, 0.3333, 0.4443], ["C", 1.0, 0.5, 0.4303], ["C", 0.1667, 0.8333, 0.4303], ["C", 0.0, 0.0, 0.4303], ["C", 0.1667, 0.3333, 0.4303], ["C", 0.3333, 0.6667, 0.4303], ["C", 0.3333, 0.1667, 0.4303], ["C", 0.5, 0.5, 0.4303], ["C", 0.6667, 0.8333, 0.4303], ["C", 0.5, 1.0, 0.4303], ["C", 0.6667, 0.3333, 0.4303], ["C", 0.8333, 0.6667, 0.4303], ["C", 0.8333, 0.1667, 0.4303], ["Si", 1.0, 0.5, 0.3879], ["Si", 0.1667, 0.8333, 0.3879], ["Si", 0.0, 0.0, 0.3879], ["Si", 0.1667, 0.3333, 0.3879], ["Si", 0.3333, 0.6667, 0.3879], ["Si", 0.3333, 0.1667, 0.3879], ["Si", 0.5, 0.5, 0.3879], ["Si", 0.6667, 0.8333, 0.3879], ["Si", 0.5, 1.0, 0.3879], ["Si", 0.6667, 0.3333, 0.3879], ["Si", 0.8333, 0.6667, 0.3879], ["Si", 0.8333, 0.1667, 0.3879], ["C", 0.1667, 0.6667, 0.3738], ["C", 0.3333, 0.0, 0.3738], ["C", 0.1667, 0.1667, 0.3738], ["C", 0.3333, 0.5, 0.3738], ["C", 0.5, 0.8333, 0.3738], ["C", 0.5, 0.3333, 0.3738], ["C", 0.6667, 0.6667, 0.3738], ["C", 0.8333, 0.0, 0.3738], ["C", 0.6667, 0.1667, 0.3738], ["C", 0.8333, 0.5, 0.3738], ["C", 0.0, 0.8333, 0.3738], ["C", 0.0, 0.3333, 0.3738], ["H", 0.1667, 0.6667, 0.3499], ["H", 0.3333, 0.0, 0.3499], ["H", 0.1667, 0.1667, 0.3499], ["H", 0.3333, 0.5, 0.3499], ["H", 0.5, 0.8333, 0.3499], ["H", 0.5, 0.3333, 0.3499], ["H", 0.6667, 0.6667, 0.3499], ["H", 0.8333, 0.0, 0.3499], ["H", 0.6667, 0.1667, 0.3499], ["H", 0.8333, 0.5, 0.3499], ["H", 0.0, 0.8333, 0.3499], ["H", 0.0, 0.3333, 0.3499], ["Si", 0.0007, 0.4979, 1.0], ["Si", 0.165, 0.8319, 0.9984], ["Si", 0.9994, 0.999, 0.0008], ["Si", 0.1676, 0.3318, 0.0019], ["Si", 0.333, 0.6667, 0.0023], ["Si", 0.3285, 0.1632, 0.0004], ["Si", 0.4976, 0.4987, 0.0013], ["Si", 0.6679, 0.8358, 0.0], ["Si", 0.4978, 0.9951, 0.9994], ["Si", 0.6595, 0.332, 0.0003], ["Si", 0.8332, 0.6687, 0.9997], ["Si", 0.833, 0.1673, 0.9982], ["C", 0.1648, 0.6663, 0.0137], ["C", 0.3315, 0.9968, 0.0133], ["C", 0.1646, 0.1648, 0.015], ["C", 0.3325, 0.5, 0.015], ["C", 0.5008, 0.8323, 0.0146], ["C", 0.4952, 0.331, 0.0147], ["C", 0.6671, 0.6677, 0.0137], ["C", 0.8332, 0.0011, 0.0137], ["C", 0.6641, 0.1655, 0.0129], ["C", 0.8327, 0.4998, 0.0128], ["C", 0.9998, 0.8318, 0.0137], ["C", 0.9998, 0.3327, 0.014], ["Si", 0.1661, 0.6668, 0.0564], ["Si", 0.333, 0.9993, 0.056], ["Si", 0.1662, 0.1662, 0.0568], ["Si", 0.3332, 0.5, 0.057], ["Si", 0.5006, 0.8336, 0.0567], ["Si", 0.499, 0.3325, 0.0567], ["Si", 0.6672, 0.6672, 0.0564], ["Si", 0.8332, 0.0005, 0.0561], ["Si", 0.6661, 0.1663, 0.0557], ["Si", 0.8334, 0.5001, 0.056], ["Si", 0.0001, 0.8329, 0.0563], ["Si", 0.9995, 0.333, 0.0563], ["C", 0.1667, 0.5, 0.0703], ["C", 0.3333, 0.8333, 0.0703], ["C", 0.1667, 1.0, 0.0703], ["C", 0.3333, 0.3333, 0.0703], ["C", 0.5, 0.6667, 0.0703], ["C", 0.5, 0.1667, 0.0703], ["C", 0.6667, 0.5, 0.0703], ["C", 0.8333, 0.8333, 0.0703], ["C", 0.6667, 1.0, 0.0703], ["C", 0.8333, 0.3333, 0.0703], ["C", 0.0, 0.6667, 0.0703], ["C", 0.0, 0.1667, 0.0703], ["Si", 0.1667, 0.5, 0.1127], ["Si", 0.3333, 0.8333, 0.1127], ["Si", 0.1667, 1.0, 0.1127], ["Si", 0.3333, 0.3333, 0.1127], ["Si", 0.5, 0.6667, 0.1127], ["Si", 0.5, 0.1667, 0.1127], ["Si", 0.6667, 0.5, 0.1127], ["Si", 0.8333, 0.8333, 0.1127], ["Si", 0.6667, 1.0, 0.1127], ["Si", 0.8333, 0.3333, 0.1127], ["Si", 0.0, 0.6667, 0.1127], ["Si", 0.0, 0.1667, 0.1127], ["C", 0.1667, 0.6667, 0.1268], ["C", 0.3333, 0.0, 0.1268], ["C", 0.1667, 0.1667, 0.1268], ["C", 0.3333, 0.5, 0.1268], ["C", 0.5, 0.8333, 0.1268], ["C", 0.5, 0.3333, 0.1268], ["C", 0.6667, 0.6667, 0.1268], ["C", 0.8333, 0.0, 0.1268], ["C", 0.6667, 0.1667, 0.1268], ["C", 0.8333, 0.5, 0.1268], ["C", 0.0, 0.8333, 0.1268], ["C", 0.0, 0.3333, 0.1268], ["Si", 0.1667, 0.6667, 0.1691], ["Si", 0.3333, 0.0, 0.1691], ["Si", 0.1667, 0.1667, 0.1691], ["Si", 0.3333, 0.5, 0.1691], ["Si", 0.5, 0.8333, 0.1691], ["Si", 0.5, 0.3333, 0.1691], ["Si", 0.6667, 0.6667, 0.1691], ["Si", 0.8333, 0.0, 0.1691], ["Si", 0.6667, 0.1667, 0.1691], ["Si", 0.8333, 0.5, 0.1691], ["Si", 0.0, 0.8333, 0.1691], ["Si", 0.0, 0.3333, 0.1691], ["C", 1.0, 0.5, 0.183], ["C", 0.1667, 0.8333, 0.183], ["C", 0.0, 0.0, 0.183], ["C", 0.1667, 0.3333, 0.183], ["C", 0.3333, 0.6667, 0.183], ["C", 0.3333, 0.1667, 0.183], ["C", 0.5, 0.5, 0.183], ["C", 0.6667, 0.8333, 0.183], ["C", 0.5, 1.0, 0.183], ["C", 0.6667, 0.3333, 0.183], ["C", 0.8333, 0.6667, 0.183], ["C", 0.8333, 0.1667, 0.183], ["Si", 1.0, 0.5, 0.2254], ["Si", 0.1667, 0.8333, 0.2254], ["Si", 0.0, 0.0, 0.2254], ["Si", 0.1667, 0.3333, 0.2254], ["Si", 0.3333, 0.6667, 0.2254], ["Si", 0.3333, 0.1667, 0.2254], ["Si", 0.5, 0.5, 0.2254], ["Si", 0.6667, 0.8333, 0.2254], ["Si", 0.5, 1.0, 0.2254], ["Si", 0.6667, 0.3333, 0.2254], ["Si", 0.8333, 0.6667, 0.2254], ["Si", 0.8333, 0.1667, 0.2254], ["C", 0.1667, 0.6667, 0.2395], ["C", 0.3333, 0.0, 0.2395], ["C", 0.1667, 0.1667, 0.2395], ["C", 0.3333, 0.5, 0.2395], ["C", 0.5, 0.8333, 0.2395], ["C", 0.5, 0.3333, 0.2395], ["C", 0.6667, 0.6667, 0.2395], ["C", 0.8333, 0.0, 0.2395], ["C", 0.6667, 0.1667, 0.2395], ["C", 0.8333, 0.5, 0.2395], ["C", 0.0, 0.8333, 0.2395], ["C", 0.0, 0.3333, 0.2395], ["H", 0.1667, 0.6667, 0.2635], ["H", 0.3333, 0.0, 0.2635], ["H", 0.1667, 0.1667, 0.2635], ["H", 0.3333, 0.5, 0.2635], ["H", 0.5, 0.8333, 0.2635], ["H", 0.5, 0.3333, 0.2635], ["H", 0.6667, 0.6667, 0.2635], ["H", 0.8333, 0.0, 0.2635], ["H", 0.6667, 0.1667, 0.2635], ["H", 0.8333, 0.5, 0.2635], ["H", 0.0, 0.8333, 0.2635], ["H", 0.0, 0.3333, 0.2635], ["O", 0.8236, 0.1665, 0.6501], ["Mg", 0.6546, 0.4967, 0.6816], ["O", 0.5092, 0.5022, 0.6505], ["O", 0.0056, 0.5026, 0.6512], ["O", 0.4199, 0.9004, 0.9087], ["O", 0.6635, 0.5145, 0.7716], ["O", 0.7562, 0.2772, 0.8216], ["Hf", 0.6457, 0.5114, 0.9357], ["O", 0.9712, 0.4112, 0.7801], ["Mg", 0.6351, 0.6835, 0.7433], ["O", 0.8393, 0.5137, 0.6994], ["O", 0.8333, 0.6764, 0.9615], ["Hf", 0.0027, 0.6721, 0.9298], ["O", 0.6033, 0.1632, 0.7714], ["O", 0.3319, 0.6652, 0.9649], ["O", 0.1717, 0.6626, 0.7035], ["O", 0.9553, 0.0308, 0.9112], ["Hf", 0.4932, 0.7957, 0.9355], ["O", 0.2835, 0.3823, 0.8003], ["Mg", 0.9398, 0.4813, 0.8218], ["Mg", 0.3468, 0.3251, 0.6744], ["O", 0.5218, 0.9669, 0.8384], ["O", 0.8521, 0.8568, 0.8351], ["Hf", 0.178, 0.4896, 0.9348], ["O", 0.3352, 0.9961, 0.7148], ["Hf", 0.9573, 0.7476, 0.8526], ["Mg", 0.3615, 0.3976, 0.7328], ["O", 0.9857, 0.6894, 0.807], ["Mg", 0.3889, 0.2397, 0.8793], ["O", 0.1578, 0.8249, 0.9609], ["O", 0.1798, 0.3985, 0.7437], ["Hf", 0.1827, 0.5106, 0.682], ["O", 0.9189, 0.1259, 0.7642], ["O", 0.6673, 0.8429, 0.9627], ["O", 0.9938, 0.3264, 0.6956], ["O", 0.4622, 0.2968, 0.8144], ["O", 0.531, 0.1964, 0.864], ["O", 0.1645, 0.8033, 0.8519], ["O", 0.3485, 0.4981, 0.6968], ["O", 0.5511, 0.4201, 0.8972], ["Mg", 0.3344, 0.9967, 0.6693], ["Mg", 0.3296, 0.8033, 0.7285], ["Hf", 0.9094, 0.9706, 0.7933], ["O", 0.8165, 0.4886, 0.9197], ["O", 0.5048, 0.9996, 0.6507], ["O", 0.0946, 0.1306, 0.82], ["Mg", 0.2032, 0.8046, 0.8064], ["O", 0.8022, 0.8009, 0.7678], ["Hf", 0.2626, 0.1595, 0.7937], ["O", 0.3212, 0.0171, 0.8054], ["O", 0.001, 0.9944, 0.9642], ["O", 0.4507, 0.5806, 0.7651], ["O", 0.6457, 0.6928, 0.9139], ["O", 0.6696, 0.1743, 0.7046], ["Hf", 0.1703, 0.0266, 0.7271], ["Mg", 0.7945, 0.3124, 0.9417], ["O", 0.9864, 0.9978, 0.6492], ["O", 0.3362, 0.2118, 0.7522], ["Mg", 0.8366, 0.8527, 0.933], ["Hf", 0.6469, 0.9972, 0.6834], ["O", 0.3183, 0.3759, 0.867], ["Hf", 0.5342, 0.1455, 0.8191], ["O", 0.6523, 0.3444, 0.9637], ["Mg", 0.8632, 0.6572, 0.7734], ["O", 0.4836, 0.9689, 0.9629], ["O", 0.8421, 0.6827, 0.6514], ["O", 0.2589, 0.7237, 0.7705], ["O", 0.1658, 0.8322, 0.6509], ["Hf", 0.1388, 0.1521, 0.9348], ["O", 0.96, 0.7788, 0.9006], ["Mg", 0.5185, 0.2069, 0.7315], ["O", 0.6664, 0.8392, 0.6516], ["Mg", 0.5671, 0.0475, 0.8811], ["O", 0.3717, 0.589, 0.9155], ["O", 0.152, 0.5121, 0.8254], ["O", 0.6742, 0.6822, 0.7008], ["Mg", 0.5036, 0.6668, 0.6763], ["O", 0.3319, 0.1618, 0.6504], ["O", 0.8366, 0.1791, 0.9623], ["Hf", 0.6425, 0.8633, 0.841], ["O", 0.6786, 0.348, 0.6502], ["O", 0.0905, 0.3063, 0.912], ["O", 0.7439, 0.006, 0.8066], ["O", 0.8535, 0.538, 0.8561], ["O", 0.01, 0.4978, 0.9621], ["Mg", 0.0202, 0.225, 0.7291], ["O", 0.3091, 0.149, 0.9642], ["Hf", 0.2023, 0.5172, 0.7778], ["Mg", 0.285, 0.7557, 0.8761], ["O", 0.4932, 0.3482, 0.706], ["O", 0.8373, 0.013, 0.6981], ["O", 0.9607, 0.2434, 0.854], ["O", 0.2632, 0.1084, 0.9094], ["O", 0.0926, 0.9873, 0.7694], ["Hf", 0.5174, 0.4992, 0.7992], ["O", 0.1379, 0.6233, 0.909], ["O", 0.501, 0.4988, 0.965], ["O", 0.1459, 0.1709, 0.7043], ["O", 0.5064, 0.8321, 0.7063], ["O", 0.5828, 0.6281, 0.8363], ["Hf", 0.8509, 0.8432, 0.681], ["O", 0.7073, 0.9657, 0.8796], ["O", 0.0106, 0.8478, 0.7054], ["O", 0.1714, 0.3326, 0.6499], ["O", 0.4477, 0.7237, 0.8648], ["O", 0.179, 0.3338, 0.9649], ["Hf", 0.8222, 0.3447, 0.6804], ["Mg", 0.717, 0.3731, 0.8793], ["Hf", 0.1585, 0.3356, 0.8384], ["O", 0.7455, 0.2194, 0.9023], ["Hf", 0.8001, 0.2069, 0.7833], ["O", 0.3337, 0.6536, 0.6503], ["Mg", 0.3374, 0.0038, 0.9383], ["Hf", 0.4898, 0.5724, 0.8796], ["Mg", 0.0032, 0.1679, 0.6708], ["Mg", 0.0227, 0.6857, 0.681], ["Hf", 0.8873, 0.1545, 0.8919]]}, "structure_after_r2scan": {"lattice_angstrom": [[9.228, 5.328, 0.0], [-9.228, 5.328, 0.0], [0.0, 0.0, 44.681]], "sites_fractional": [["Si", 0.0027, 0.5009, 0.6137], ["Si", 0.1665, 0.8318, 0.614], ["Si", 0.0003, 0.9996, 0.6124], ["Si", 0.1695, 0.3335, 0.6129], ["Si", 0.3342, 0.6644, 0.6135], ["Si", 0.3341, 0.1654, 0.6136], ["Si", 0.5034, 0.4993, 0.6132], ["Si", 0.6675, 0.8346, 0.6133], ["Si", 0.5018, 0.9988, 0.6136], ["Si", 0.6685, 0.3353, 0.6135], ["Si", 0.8365, 0.6695, 0.6137], ["Si", 0.8316, 0.1663, 0.6131], ["C", 0.1682, 0.6661, 0.5997], ["C", 0.3346, 0.9985, 0.5999], ["C", 0.1677, 0.1663, 0.5992], ["C", 0.3358, 0.4994, 0.5991], ["C", 0.5005, 0.8324, 0.5997], ["C", 0.5012, 0.3324, 0.5994], ["C", 0.6691, 0.6684, 0.5998], ["C", 0.833, 0.0006, 0.5992], ["C", 0.6664, 0.167, 0.5996], ["C", 0.8361, 0.5021, 0.5998], ["C", 0.0017, 0.8338, 0.5992], ["C", 0.0006, 0.333, 0.5999], ["Si", 0.1668, 0.6665, 0.5573], ["Si", 0.3335, 0.9996, 0.5574], ["Si", 0.167, 0.1666, 0.557], ["Si", 0.3337, 0.4997, 0.5571], ["Si", 0.4999, 0.833, 0.5572], ["Si", 0.5001, 0.333, 0.5572], ["Si", 0.6671, 0.6671, 0.5572], ["Si", 0.8329, 1.0, 0.5569], ["Si", 0.6663, 0.1666, 0.5571], ["Si", 0.834, 0.5007, 0.5573], ["Si", 0.0003, 0.8332, 0.5571], ["Si", 1.0, 0.3332, 0.5572], ["C", 0.1667, 0.5, 0.543], ["C", 0.3333, 0.8333, 0.543], ["C", 0.1667, 1.0, 0.543], ["C", 0.3333, 0.3333, 0.543], ["C", 0.5, 0.6667, 0.543], ["C", 0.5, 0.1667, 0.543], ["C", 0.6667, 0.5, 0.543], ["C", 0.8333, 0.8333, 0.543], ["C", 0.6667, 1.0, 0.543], ["C", 0.8333, 0.3333, 0.543], ["C", 0.0, 0.6667, 0.543], ["C", 0.0, 0.1667, 0.543], ["Si", 0.1667, 0.5, 0.5006], ["Si", 0.3333, 0.8333, 0.5006], ["Si", 0.1667, 1.0, 0.5006], ["Si", 0.3333, 0.3333, 0.5006], ["Si", 0.5, 0.6667, 0.5006], ["Si", 0.5, 0.1667, 0.5006], ["Si", 0.6667, 0.5, 0.5006], ["Si", 0.8333, 0.8333, 0.5006], ["Si", 0.6667, 1.0, 0.5006], ["Si", 0.8333, 0.3333, 0.5006], ["Si", 0.0, 0.6667, 0.5006], ["Si", 0.0, 0.1667, 0.5006], ["C", 0.1667, 0.6667, 0.4865], ["C", 0.3333, 0.0, 0.4865], ["C", 0.1667, 0.1667, 0.4865], ["C", 0.3333, 0.5, 0.4865], ["C", 0.5, 0.8333, 0.4865], ["C", 0.5, 0.3333, 0.4865], ["C", 0.6667, 0.6667, 0.4865], ["C", 0.8333, 0.0, 0.4865], ["C", 0.6667, 0.1667, 0.4865], ["C", 0.8333, 0.5, 0.4865], ["C", 0.0, 0.8333, 0.4865], ["C", 0.0, 0.3333, 0.4865], ["Si", 0.1667, 0.6667, 0.4443], ["Si", 0.3333, 0.0, 0.4443], ["Si", 0.1667, 0.1667, 0.4443], ["Si", 0.3333, 0.5, 0.4443], ["Si", 0.5, 0.8333, 0.4443], ["Si", 0.5, 0.3333, 0.4443], ["Si", 0.6667, 0.6667, 0.4443], ["Si", 0.8333, 0.0, 0.4443], ["Si", 0.6667, 0.1667, 0.4443], ["Si", 0.8333, 0.5, 0.4443], ["Si", 0.0, 0.8333, 0.4443], ["Si", 0.0, 0.3333, 0.4443], ["C", 1.0, 0.5, 0.4303], ["C", 0.1667, 0.8333, 0.4303], ["C", 0.0, 0.0, 0.4303], ["C", 0.1667, 0.3333, 0.4303], ["C", 0.3333, 0.6667, 0.4303], ["C", 0.3333, 0.1667, 0.4303], ["C", 0.5, 0.5, 0.4303], ["C", 0.6667, 0.8333, 0.4303], ["C", 0.5, 1.0, 0.4303], ["C", 0.6667, 0.3333, 0.4303], ["C", 0.8333, 0.6667, 0.4303], ["C", 0.8333, 0.1667, 0.4303], ["Si", 1.0, 0.5, 0.3879], ["Si", 0.1667, 0.8333, 0.3879], ["Si", 0.0, 0.0, 0.3879], ["Si", 0.1667, 0.3333, 0.3879], ["Si", 0.3333, 0.6667, 0.3879], ["Si", 0.3333, 0.1667, 0.3879], ["Si", 0.5, 0.5, 0.3879], ["Si", 0.6667, 0.8333, 0.3879], ["Si", 0.5, 1.0, 0.3879], ["Si", 0.6667, 0.3333, 0.3879], ["Si", 0.8333, 0.6667, 0.3879], ["Si", 0.8333, 0.1667, 0.3879], ["C", 0.1667, 0.6667, 0.3738], ["C", 0.3333, 0.0, 0.3738], ["C", 0.1667, 0.1667, 0.3738], ["C", 0.3333, 0.5, 0.3738], ["C", 0.5, 0.8333, 0.3738], ["C", 0.5, 0.3333, 0.3738], ["C", 0.6667, 0.6667, 0.3738], ["C", 0.8333, 0.0, 0.3738], ["C", 0.6667, 0.1667, 0.3738], ["C", 0.8333, 0.5, 0.3738], ["C", 0.0, 0.8333, 0.3738], ["C", 0.0, 0.3333, 0.3738], ["H", 0.1667, 0.6667, 0.3499], ["H", 0.3333, 0.0, 0.3499], ["H", 0.1667, 0.1667, 0.3499], ["H", 0.3333, 0.5, 0.3499], ["H", 0.5, 0.8333, 0.3499], ["H", 0.5, 0.3333, 0.3499], ["H", 0.6667, 0.6667, 0.3499], ["H", 0.8333, 0.0, 0.3499], ["H", 0.6667, 0.1667, 0.3499], ["H", 0.8333, 0.5, 0.3499], ["H", 0.0, 0.8333, 0.3499], ["H", 0.0, 0.3333, 0.3499], ["Si", 0.0006, 0.4984, 0.9997], ["Si", 0.1646, 0.8326, 0.9984], ["Si", 0.9988, 0.9994, 0.0006], ["Si", 0.1672, 0.3324, 0.0016], ["Si", 0.3326, 0.667, 0.002], ["Si", 0.3282, 0.1641, 0.0001], ["Si", 0.4973, 0.4989, 0.0008], ["Si", 0.6672, 0.836, 0.9998], ["Si", 0.4975, 0.9959, 0.9993], ["Si", 0.6595, 0.3325, 0.9998], ["Si", 0.8328, 0.6689, 0.9995], ["Si", 0.8329, 0.1682, 0.9979], ["C", 0.1647, 0.6669, 0.0136], ["C", 0.3314, 0.9977, 0.0133], ["C", 0.1641, 0.1654, 0.0149], ["C", 0.3324, 0.5005, 0.0148], ["C", 0.5002, 0.8327, 0.0144], ["C", 0.4953, 0.3316, 0.0144], ["C", 0.6666, 0.6679, 0.0135], ["C", 0.8327, 0.0015, 0.0135], ["C", 0.664, 0.1661, 0.0127], ["C", 0.8324, 0.5001, 0.0126], ["C", 0.9993, 0.8324, 0.0136], ["C", 0.9997, 0.3333, 0.0139], ["Si", 0.166, 0.6668, 0.0562], ["Si", 0.3329, 0.9993, 0.0559], ["Si", 0.1661, 0.1663, 0.0567], ["Si", 0.3332, 0.4999, 0.0568], ["Si", 0.5004, 0.8335, 0.0565], ["Si", 0.4989, 0.3325, 0.0564], ["Si", 0.667, 0.6672, 0.0561], ["Si", 0.8331, 0.0006, 0.0559], ["Si", 0.666, 0.1664, 0.0556], ["Si", 0.8333, 0.5, 0.0558], ["Si", 1.0, 0.8329, 0.0561], ["Si", 0.9996, 0.3331, 0.0561], ["C", 0.1667, 0.5, 0.0703], ["C", 0.3333, 0.8333, 0.0703], ["C", 0.1667, 1.0, 0.0703], ["C", 0.3333, 0.3333, 0.0703], ["C", 0.5, 0.6667, 0.0703], ["C", 0.5, 0.1667, 0.0703], ["C", 0.6667, 0.5, 0.0703], ["C", 0.8333, 0.8333, 0.0703], ["C", 0.6667, 1.0, 0.0703], ["C", 0.8333, 0.3333, 0.0703], ["C", 0.0, 0.6667, 0.0703], ["C", 0.0, 0.1667, 0.0703], ["Si", 0.1667, 0.5, 0.1127], ["Si", 0.3333, 0.8333, 0.1127], ["Si", 0.1667, 1.0, 0.1127], ["Si", 0.3333, 0.3333, 0.1127], ["Si", 0.5, 0.6667, 0.1127], ["Si", 0.5, 0.1667, 0.1127], ["Si", 0.6667, 0.5, 0.1127], ["Si", 0.8333, 0.8333, 0.1127], ["Si", 0.6667, 1.0, 0.1127], ["Si", 0.8333, 0.3333, 0.1127], ["Si", 0.0, 0.6667, 0.1127], ["Si", 0.0, 0.1667, 0.1127], ["C", 0.1667, 0.6667, 0.1268], ["C", 0.3333, 0.0, 0.1268], ["C", 0.1667, 0.1667, 0.1268], ["C", 0.3333, 0.5, 0.1268], ["C", 0.5, 0.8333, 0.1268], ["C", 0.5, 0.3333, 0.1268], ["C", 0.6667, 0.6667, 0.1268], ["C", 0.8333, 0.0, 0.1268], ["C", 0.6667, 0.1667, 0.1268], ["C", 0.8333, 0.5, 0.1268], ["C", 0.0, 0.8333, 0.1268], ["C", 0.0, 0.3333, 0.1268], ["Si", 0.1667, 0.6667, 0.1691], ["Si", 0.3333, 0.0, 0.1691], ["Si", 0.1667, 0.1667, 0.1691], ["Si", 0.3333, 0.5, 0.1691], ["Si", 0.5, 0.8333, 0.1691], ["Si", 0.5, 0.3333, 0.1691], ["Si", 0.6667, 0.6667, 0.1691], ["Si", 0.8333, 0.0, 0.1691], ["Si", 0.6667, 0.1667, 0.1691], ["Si", 0.8333, 0.5, 0.1691], ["Si", 0.0, 0.8333, 0.1691], ["Si", 0.0, 0.3333, 0.1691], ["C", 1.0, 0.5, 0.183], ["C", 0.1667, 0.8333, 0.183], ["C", 0.0, 0.0, 0.183], ["C", 0.1667, 0.3333, 0.183], ["C", 0.3333, 0.6667, 0.183], ["C", 0.3333, 0.1667, 0.183], ["C", 0.5, 0.5, 0.183], ["C", 0.6667, 0.8333, 0.183], ["C", 0.5, 1.0, 0.183], ["C", 0.6667, 0.3333, 0.183], ["C", 0.8333, 0.6667, 0.183], ["C", 0.8333, 0.1667, 0.183], ["Si", 1.0, 0.5, 0.2254], ["Si", 0.1667, 0.8333, 0.2254], ["Si", 0.0, 0.0, 0.2254], ["Si", 0.1667, 0.3333, 0.2254], ["Si", 0.3333, 0.6667, 0.2254], ["Si", 0.3333, 0.1667, 0.2254], ["Si", 0.5, 0.5, 0.2254], ["Si", 0.6667, 0.8333, 0.2254], ["Si", 0.5, 1.0, 0.2254], ["Si", 0.6667, 0.3333, 0.2254], ["Si", 0.8333, 0.6667, 0.2254], ["Si", 0.8333, 0.1667, 0.2254], ["C", 0.1667, 0.6667, 0.2395], ["C", 0.3333, 0.0, 0.2395], ["C", 0.1667, 0.1667, 0.2395], ["C", 0.3333, 0.5, 0.2395], ["C", 0.5, 0.8333, 0.2395], ["C", 0.5, 0.3333, 0.2395], ["C", 0.6667, 0.6667, 0.2395], ["C", 0.8333, 0.0, 0.2395], ["C", 0.6667, 0.1667, 0.2395], ["C", 0.8333, 0.5, 0.2395], ["C", 0.0, 0.8333, 0.2395], ["C", 0.0, 0.3333, 0.2395], ["H", 0.1667, 0.6667, 0.2635], ["H", 0.3333, 0.0, 0.2635], ["H", 0.1667, 0.1667, 0.2635], ["H", 0.3333, 0.5, 0.2635], ["H", 0.5, 0.8333, 0.2635], ["H", 0.5, 0.3333, 0.2635], ["H", 0.6667, 0.6667, 0.2635], ["H", 0.8333, 0.0, 0.2635], ["H", 0.6667, 0.1667, 0.2635], ["H", 0.8333, 0.5, 0.2635], ["H", 0.0, 0.8333, 0.2635], ["H", 0.0, 0.3333, 0.2635], ["O", 0.8245, 0.1649, 0.6504], ["Mg", 0.6598, 0.4978, 0.6812], ["O", 0.5112, 0.4989, 0.6497], ["O", 0.0082, 0.5011, 0.6512], ["O", 0.4187, 0.9026, 0.9084], ["O", 0.72, 0.5114, 0.7876], ["O", 0.7508, 0.2746, 0.8207], ["Hf", 0.6458, 0.5122, 0.9355], ["O", 0.9547, 0.4201, 0.7769], ["Mg", 0.6297, 0.7463, 0.7376], ["O", 0.8444, 0.5145, 0.6992], ["O", 0.8334, 0.6766, 0.9613], ["Hf", 0.0026, 0.6741, 0.9297], ["O", 0.5991, 0.1581, 0.7699], ["O", 0.3318, 0.6663, 0.9647], ["O", 0.18, 0.6662, 0.7033], ["O", 0.9541, 0.0325, 0.9111], ["Hf", 0.4918, 0.7994, 0.9357], ["O", 0.2914, 0.392, 0.7986], ["Mg", 0.8698, 0.4922, 0.8125], ["Mg", 0.3491, 0.323, 0.6743], ["O", 0.519, 0.9673, 0.8379], ["O", 0.8532, 0.8671, 0.8345], ["Hf", 0.1792, 0.4924, 0.9346], ["O", 0.338, 0.9945, 0.714], ["Hf", 0.9593, 0.7566, 0.8518], ["Mg", 0.385, 0.4136, 0.7329], ["O", 0.9917, 0.7193, 0.805], ["Mg", 0.3867, 0.2406, 0.8796], ["O", 0.1575, 0.8261, 0.9609], ["O", 0.1982, 0.4173, 0.7439], ["Hf", 0.1873, 0.5106, 0.6823], ["O", 0.9309, 0.1434, 0.7653], ["O", 0.6651, 0.842, 0.9625], ["O", 0.9975, 0.3273, 0.6962], ["O", 0.4641, 0.2987, 0.8126], ["O", 0.529, 0.1989, 0.8632], ["O", 0.1647, 0.8033, 0.8518], ["O", 0.3542, 0.4984, 0.6959], ["O", 0.5489, 0.4187, 0.8974], ["Mg", 0.3349, 0.9957, 0.6688], ["Mg", 0.3325, 0.8057, 0.7295], ["Hf", 0.9101, 0.9771, 0.7931], ["O", 0.8177, 0.4916, 0.9186], ["O", 0.5049, 0.9946, 0.651], ["O", 0.0988, 0.1345, 0.8179], ["Mg", 0.2055, 0.8098, 0.8074], ["O", 0.7954, 0.8133, 0.7652], ["Hf", 0.2669, 0.1694, 0.7919], ["O", 0.3195, 0.0212, 0.8036], ["O", 0.0003, 0.9955, 0.964], ["O", 0.5058, 0.5742, 0.761], ["O", 0.6489, 0.692, 0.9133], ["O", 0.6715, 0.1713, 0.7038], ["Hf", 0.1745, 0.0301, 0.7263], ["Mg", 0.7964, 0.3151, 0.941], ["O", 0.9877, 0.9978, 0.6489], ["O", 0.3398, 0.213, 0.7501], ["Mg", 0.8367, 0.8535, 0.9329], ["Hf", 0.6491, 0.9941, 0.6836], ["O", 0.3205, 0.3795, 0.8663], ["Hf", 0.5289, 0.1441, 0.8189], ["O", 0.6532, 0.3447, 0.9631], ["Mg", 0.8713, 0.6844, 0.7695], ["O", 0.483, 0.9699, 0.9627], ["O", 0.8427, 0.6809, 0.6509], ["O", 0.2617, 0.725, 0.7712], ["O", 0.1666, 0.8315, 0.6505], ["Hf", 0.1373, 0.1538, 0.9347], ["O", 0.9636, 0.7817, 0.9001], ["Mg", 0.5181, 0.2007, 0.73], ["O", 0.666, 0.8388, 0.651], ["Mg", 0.5674, 0.0512, 0.8809], ["O", 0.3727, 0.5944, 0.9148], ["O", 0.1481, 0.5071, 0.8241], ["O", 0.6773, 0.6847, 0.6993], ["Mg", 0.5077, 0.6596, 0.6737], ["O", 0.3329, 0.1605, 0.65], ["O", 0.8368, 0.1813, 0.962], ["Hf", 0.6415, 0.8661, 0.8408], ["O", 0.6826, 0.347, 0.6501], ["O", 0.0922, 0.3096, 0.9114], ["O", 0.7388, 0.0052, 0.8048], ["O", 0.8366, 0.5479, 0.8534], ["O", 0.01, 0.4993, 0.9618], ["Mg", 0.0393, 0.24, 0.7306], ["O", 0.308, 0.1502, 0.964], ["Hf", 0.1749, 0.5138, 0.7785], ["Mg", 0.2836, 0.7548, 0.8763], ["O", 0.4996, 0.3463, 0.7047], ["O", 0.8359, 0.0069, 0.6977], ["O", 0.9637, 0.2307, 0.8526], ["O", 0.2602, 0.1079, 0.9092], ["O", 0.0905, 0.9943, 0.7672], ["Hf", 0.5425, 0.5074, 0.7993], ["O", 0.1363, 0.6237, 0.9087], ["O", 0.5005, 0.4999, 0.9645], ["O", 0.1461, 0.1705, 0.7035], ["O", 0.5238, 0.834, 0.7115], ["O", 0.5861, 0.6337, 0.8364], ["Hf", 0.8566, 0.8415, 0.6804], ["O", 0.7056, 0.9679, 0.8794], ["O", 0.0146, 0.8463, 0.7053], ["O", 0.1715, 0.3323, 0.6499], ["O", 0.4459, 0.7239, 0.8638], ["O", 0.1777, 0.3349, 0.9646], ["Hf", 0.8253, 0.3444, 0.6805], ["Mg", 0.7186, 0.3796, 0.8787], ["Hf", 0.1633, 0.3385, 0.837], ["O", 0.7488, 0.2253, 0.9008], ["Hf", 0.795, 0.2077, 0.7828], ["O", 0.3363, 0.6538, 0.6501], ["Mg", 0.3348, 0.0044, 0.9384], ["Hf", 0.4912, 0.5748, 0.8793], ["Mg", 0.0038, 0.1668, 0.6713], ["Mg", 0.028, 0.6851, 0.6808], ["Hf", 0.8896, 0.1571, 0.8911]]}, "definitions": "The barrier for holes is the channel's valence edge less the insulator's, and that for electrons is the insulator's conduction edge less the channel's. By our own rule, the glass's valence edge passes over one filled level for every 20 anions, which in oxides usually puts it 0.2 to 0.7 eV under the highest, and with nitrogen can put it further. Its conduction edge passes over up to as many empty levels that are spread over fewer than ten atoms.", "run_times": ["r²SCAN and HSE06 on the channel's crystal (8 atoms): 8 s on 16 vCPUs (Intel Xeon).", "melt, quench and vibrations of the glass with PET-MAD, 6 runs (110 atoms): 1,648 to 2,528 s each on 4 vCPUs (AMD EPYC).", "r²SCAN relaxation of the glass in the DFT code, 6 runs (110 atoms): 123 to 495 s each on 16 vCPUs (AMD EPYC, Intel Xeon).", "levels of the glass in the DFT code, once with HSE06 and twice with dielectric-dependent PBE0, 6 runs (110 atoms): 381 to 506 s each on 16 vCPUs (AMD EPYC).", "melt and quench of the insulator on the channel with PET-MAD, 10 runs (285 atoms): 693 to 1,690 s each on 16 vCPUs (AMD EPYC, Intel Xeon).", "r²SCAN relaxation of the stack in the DFT code, 10 runs (381 atoms): 191 to 573 s each on 16 vCPUs (AMD EPYC, Intel Xeon)."]}